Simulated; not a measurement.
{"material": "amorphous As₂₈Ge₁₇Se₅₅", "nominal_atomic_percent": {"As": 28.0, "Ge": 17.0, "Se": 55.0}, "how_its_cells_were_made": "A learned potential (a NEP) cooled 6 melts of about 100 atoms (starting temperature 1200 K) at 0.7 K/ps, under 0.3 GPa, and another, PET-MAD, annealed them. VASP, in r²SCAN+rVV10 without spin, then relaxed each glass's atoms and volume at 0 K. The melts were cooled under a load, which was chosen to bring six trial glasses near their measured densities. So fast a quench leaves more disorder than a real glass has, and the composition may really crystallise or unmix.", "cell": "Number 6 of 6. One cell's values scatter about the glass's.", "atoms_in_the_cell": {"As": 28, "Ge": 17, "Se": 55}, "structure": {"method": "A learned potential's quench, last relaxed in r²SCAN+rVV10 by our DFT code.", "cubic_cell_side_angstrom": 14.418, "positions_angstrom": {"As": [[8.16, 9.03, 7.03], [1.26, 5.01, 1.08], [10.3, 3.25, 11.6], [10.18, 10.55, 2.56], [3.97, 0.77, 0.41], [6.86, 3.67, 10.04], [10.5, 10.58, 0.11], [12.79, 7.08, 7.94], [8.84, 4.8, 12.89], [7.93, 2.69, 12.05], [6.54, 1.44, 5.66], [8.27, 9.36, 9.56], [12.58, 5.77, 13.03], [8.53, 12.82, 9.03], [5.48, 12.79, 7.8], [3.67, 13.04, 1.76], [8.28, 7.3, 0.65], [12.49, 0.03, 2.05], [14.19, 1.58, 4.93], [12.01, 0.87, 5.86], [6.86, 5.11, 3.25], [9.58, 14.19, 12.13], [2.35, 8.4, 11.58], [7.09, 13.18, 0.13], [10.95, 14.07, 3.96], [9.26, 3.26, 0.43], [8.27, 7.18, 3.19], [0.73, 0.89, 8.86]], "Ge": [[1.13, 6.21, 5.93], [1.67, 8.99, 8.16], [2.03, 10.28, 0.73], [1.44, 4.15, 13.21], [11.82, 14.31, 9.55], [14.29, 12.98, 2.88], [10.51, 11.42, 8.43], [4.96, 1.65, 7.55], [1.95, 0.9, 11.82], [9.44, 6.02, 8.75], [0.81, 9.73, 4.6], [9.73, 3.25, 4.03], [3.34, 11.7, 5.34], [4.27, 6.37, 13.71], [4.04, 4.08, 5.15], [7.76, 10.34, 2.25], [13.83, 9.06, 14.24]], "Se": [[7.29, 9.38, 0.12], [8.18, 12.36, 11.36], [4.03, 3.82, 7.51], [1.11, 10.89, 6.73], [0.87, 13.6, 10.58], [1.06, 13.99, 4.66], [13.56, 2.04, 2.67], [0.71, 1.89, 13.57], [12.57, 12.54, 8.12], [8.77, 3.75, 8.56], [3.23, 9.76, 9.76], [2.96, 9.75, 3.72], [0.12, 5.35, 11.7], [2.48, 7.07, 0.69], [1.17, 10.24, 12.65], [3.7, 4.35, 12.52], [4.27, 11.3, 0.26], [13.47, 10.82, 3.46], [14.19, 8.43, 9.45], [6.48, 13.46, 5.69], [11.2, 2.38, 13.7], [7.0, 12.6, 2.47], [12.75, 11.35, 14.32], [6.71, 8.92, 3.8], [14.09, 7.66, 4.72], [9.61, 7.14, 6.68], [4.78, 2.11, 4.06], [10.22, 4.69, 2.16], [9.47, 13.61, 0.07], [11.65, 5.76, 9.62], [13.43, 5.66, 0.92], [8.01, 4.31, 5.24], [3.47, 14.18, 7.6], [9.61, 0.5, 8.89], [9.17, 1.06, 3.25], [10.83, 8.53, 1.42], [4.91, 10.64, 6.92], [1.33, 12.82, 0.94], [10.64, 9.58, 9.89], [14.16, 5.15, 7.5], [12.98, 1.93, 9.31], [2.15, 2.46, 10.04], [11.82, 13.39, 11.73], [6.14, 1.42, 9.6], [6.24, 5.65, 0.31], [1.78, 4.46, 4.48], [4.61, 8.37, 12.49], [6.34, 1.0, 0.65], [7.89, 7.1, 10.19], [9.71, 10.68, 6.28], [5.05, 6.11, 4.44], [12.3, 8.09, 12.55], [3.95, 14.34, 12.6], [11.35, 3.17, 5.74], [2.93, 7.37, 6.95]]}}, "density": {"method": "The volume that VASP's r²SCAN+rVV10 gave after the learned potential's quench.", "known_error": "It was about 4% under the measured density in 32 chalcogenide glasses and films.", "g_per_cm3": 4.25}, "thermal_conductivity": {"method": "Calculated by the harmonic theory of Allen and Feldman, in r²SCAN+rVV10 without spin, by our plane-wave PAW DFT code. That relaxed the cell's atoms again at its volume, to 0.003 eV/Å, and found its force constants by perturbation theory, at 300 eV and Γ. They were interpolated to 4×4×4 wavevectors, with the long-ranged forces of the Born charges. A mode's diffusivity sums its couplings to the others by the heat flux, and we gave that sum's delta function a Gaussian's standard deviation of 0.42 meV, which is four spacings of the lower half of the modes. The modes have Bose–Einstein statistics, and the structure is frozen at every temperature. Anharmonicity, the long free paths of sound waves, any electrons' heat and a film's interfaces are left out.", "known_error": "It usually reads low, and it failed its check on changes. For about 35 chalcogenide glasses and films at room temperature, it gave a median of about 0.75 of the measured value, and 0.6 to 1.15 for eight in ten. Most bulk selenides read about 0.7, as did Ge₂Sb₂Te₅, the best-measured film, while one laboratory's films and two Te-rich glasses mostly read high. It followed the changes among bulk Ge–Ga–Se glasses, but among like tellurides it did worse than assuming none. Other temperatures are unchecked, and many such glasses soften or crystallise below 600 K.", "at_300_k_w_per_m_k": 0.135, "along_x_y_and_z_at_300_k_w_per_m_k": [0.141, 0.14, 0.123], "by_temperature_w_per_m_k": {"100 K": 0.12, "150 K": 0.128, "200 K": 0.132, "250 K": 0.134, "300 K": 0.135, "400 K": 0.136, "500 K": 0.136, "600 K": 0.137}}, "dielectric_response": {"method": "Perturbation theory in r²SCAN+rVV10 by our DFT code, on one shifted k-point, with the ions' part from the harmonic modes at Γ. One soft mode can dominate that part in a cell.", "known_error": "These weren't checked against measurements, and defect levels in a quenched cell's gap can inflate them. In 99 chalcogenide cells the electronic constant was a median 6% above that of a method in VASP, and the static one 9%.", "electronic_dielectric_constant": 7.06, "static_dielectric_constant": 10.0, "mean_born_charges_e": {"As": 1.1, "Ge": 2.35, "Se": -1.29}}, "run_times": ["r²SCAN+rVV10 relaxation, perturbation theory with a field and Allen–Feldman sums in our DFT code (100 atoms): 1,002 s on 16 vCPUs (AMD EPYC)."]}